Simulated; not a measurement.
{"formula": "GdIn3", "space_group": "Pm-3m", "property": "formation and cohesive energy", "units": {"formation energy": "eV per atom", "cohesive energy": "eV per atom"}, "notes": ["These energies are for 0 K, without zero-point motion, and without spin–orbit coupling unless their method names it.", "The starting structure is a calculated one from the Materials Project, with 4 atoms in the primitive cell.", "Each ground state has the lowest of a few collinear magnetic orders, which needn't be the real crystal's.", "A method without structure_from relaxed the crystal itself. Its time sums all of its runs on this crystal, with any search of magnetic orders. A method with structure_from starts from that ground state, whose runs its time leaves out, and so does one with relaxed_again_from, which then relaxes the crystal by its own method. Runs on elements and free atoms, which many crystals share, are mostly left out too. Machines differ, so like runs' times can differ severalfold. K-points are counted before symmetry."], "calculated": {"learned potentials": [{"method": "MACE-MPA-0 (a learned potential that was trained on PBE), at its own relaxed structure and not DFT's", "program": "UPET 0.3.1; MACE 0.3.16; ASE 3.30", "values": {"formation energy": -0.445}, "vCPU_hours": 0.27, "longest_run": "The learned potentials MACE-MPA-0, PET-MAD, PET-OMat and PET-OMATPES, relaxation in each (1 atom): 29 s on 4 vCPUs (AMD EPYC)", "time_is_shared_with": ["PET-OMATPES", "PET-OMat"]}, {"method": "PET-OMat (a learned potential that was trained on PBE), at its own relaxed structure and not DFT's", "program": "UPET 0.3.1; MACE 0.3.16; ASE 3.30", "values": {"formation energy": -0.465}, "vCPU_hours": 0.27, "longest_run": "The learned potentials MACE-MPA-0, PET-MAD, PET-OMat and PET-OMATPES, relaxation in each (1 atom): 29 s on 4 vCPUs (AMD EPYC)", "time_is_shared_with": ["PET-OMATPES", "MACE-MPA-0"]}, {"method": "PET-OMATPES (a learned potential that was trained on r²SCAN), at its own relaxed structure and not DFT's", "program": "UPET 0.3.1; MACE 0.3.16; ASE 3.30", "values": {"formation energy": -0.529}, "vCPU_hours": 0.27, "longest_run": "The learned potentials MACE-MPA-0, PET-MAD, PET-OMat and PET-OMATPES, relaxation in each (1 atom): 29 s on 4 vCPUs (AMD EPYC)", "time_is_shared_with": ["PET-OMat", "MACE-MPA-0"]}], "the local density approximation": [{"method": "LDA", "program": "our DFT code", "notes": ["Its PAW files were made for PBE, and in tests two programs' LDA formation energies typically differed by 0.01 eV per atom, and by 0.02 in oxides."], "values": {"formation energy": -0.524}, "magnetic_order": "antiferromagnetic", "vCPU_hours": 0.24, "longest_run": "Our DFT code, LDA single point with band energies (8 atoms, 1,728 k-points, bands at 126 k-points, spin-polarised): 21 s on 16 vCPUs (Intel Xeon)", "notes_on_the_results": {"notes": ["Its formation energy is from hcp Gd (space group P6_3/mmc, antiferromagnetic in LDA, unlike the real metal) and tetragonal In (space group I4/mmm)."]}}], "GGAs": [{"method": "AM05", "program": "VASP 6.6.1", "values": {"formation energy": -0.495}, "magnetic_order": "antiferromagnetic", "notes_on_the_results": {"notes": ["Its formation energy is from hcp Gd (space group P6_3/mmc, antiferromagnetic in AM05, unlike the real metal) and tetragonal In (space group I4/mmm)."]}}, {"method": "BLYP", "program": "our DFT code", "values": {"formation energy": -0.359}, "magnetic_order": "antiferromagnetic", "vCPU_hours": 0.23, "longest_run": "Our DFT code, BLYP single point with band energies (8 atoms, 1,024 k-points, bands at 121 k-points, spin-polarised): 21 s on 16 vCPUs (AMD EPYC)", "notes_on_the_results": {"notes": ["Its formation energy is from hcp Gd (space group P6_3/mmc, antiferromagnetic in BLYP, unlike the real metal) and tetragonal In (space group I4/mmm)."]}}, {"method": "PBE", "program": "VASP 6.6.1", "values": {"formation energy": -0.441}, "magnetic_order": "antiferromagnetic", "notes_on_the_results": {"notes": ["Its formation energy is from hcp Gd (space group P6_3/mmc, antiferromagnetic in PBE, unlike the real metal) and tetragonal In (space group I4/mmm)."]}}, {"method": "PBE", "program": "our DFT code", "values": {"formation energy": -0.441}, "magnetic_order": "antiferromagnetic", "vCPU_hours": 0.25, "longest_run": "Our DFT code, PBE single point (8 atoms, 1,000 k-points, spin-polarised): 26 s on 16 vCPUs (Intel Xeon)", "notes_on_the_results": {"notes": ["Its formation energy is from hcp Gd (space group P6_3/mmc, antiferromagnetic in PBE, unlike the real metal) and tetragonal In (space group I4/mmm)."]}}, {"method": "PBEsol", "program": "our DFT code", "values": {"formation energy": -0.497}, "magnetic_order": "antiferromagnetic", "vCPU_hours": 0.38, "longest_run": "Our DFT code, PBEsol relaxation (4 atoms, 3,456 k-points, spin-polarised, 4 steps): 32 s on 16 vCPUs (Intel Xeon)", "notes_on_the_results": {"notes": ["Its formation energy is from hcp Gd (space group P6_3/mmc, antiferromagnetic in PBEsol, unlike the real metal) and tetragonal In (space group I4/mmm)."]}}, {"method": "PBEsol", "program": "VASP 6.6.1", "values": {"formation energy": -0.498}, "magnetic_order": "antiferromagnetic", "notes_on_the_results": {"notes": ["Its formation energy is from hcp Gd (space group P6_3/mmc, antiferromagnetic in PBEsol, unlike the real metal) and tetragonal In (space group I4/mmm)."]}}, {"method": "revPBE", "program": "our DFT code", "values": {"formation energy": -0.417}, "magnetic_order": "antiferromagnetic", "vCPU_hours": 0.18, "longest_run": "Our DFT code, revPBE single point with band energies (8 atoms, 1,024 k-points, bands at 128 k-points, spin-polarised): 16 s on 16 vCPUs (AMD EPYC)"}, {"method": "RPBE", "program": "our DFT code", "values": {"formation energy": -0.407}, "magnetic_order": "antiferromagnetic", "vCPU_hours": 0.37, "longest_run": "Our DFT code, RPBE single point with band energies (8 atoms, 1,024 k-points, bands at 128 k-points, spin-polarised): 59 s on 16 vCPUs (Intel Xeon)"}], "GGAs with dispersion forces": [{"method": "BEEF-vdW", "program": "VASP 6.6.1", "values": {"formation energy": -0.409}, "magnetic_order": "antiferromagnetic", "notes_on_the_results": {"notes": ["Its formation energy is from hcp Gd (space group P6_3/mmc, antiferromagnetic in BEEF-vdW, unlike the real metal) and tetragonal In (space group I4/mmm)."]}}, {"method": "optB86b-vdW", "program": "VASP 6.6.1", "values": {"formation energy": -0.474}, "magnetic_order": "antiferromagnetic", "notes_on_the_results": {"notes": ["Its formation energy is from hcp Gd (space group P6_3/mmc, antiferromagnetic in optB86b-vdW, unlike the real metal) and tetragonal In (space group I4/mmm)."]}}, {"method": "optB88-vdW", "program": "VASP 6.6.1", "values": {"formation energy": -0.445}, "magnetic_order": "antiferromagnetic", "notes_on_the_results": {"notes": ["Its formation energy is from hcp Gd (space group P6_3/mmc, antiferromagnetic in optB88-vdW, unlike the real metal) and tetragonal In (space group I4/mmm)."]}}, {"method": "PBE+D3", "program": "our DFT code", "values": {"formation energy": -0.487}, "magnetic_order": "antiferromagnetic", "vCPU_hours": 0.23, "longest_run": "Our DFT code, PBE+D3 single point with band energies (8 atoms, 1,000 k-points, bands at 121 k-points, spin-polarised): 34 s on 16 vCPUs (Intel Xeon)", "notes_on_the_results": {"notes": ["Its formation energy is from hcp Gd (space group P6_3/mmc, antiferromagnetic in PBE+D3, unlike the real metal) and fcc In (space group Fm-3m, not its usual form)."]}}, {"method": "rev-vdW-DF2", "program": "VASP 6.6.1", "values": {"formation energy": -0.465}, "magnetic_order": "antiferromagnetic", "notes_on_the_results": {"notes": ["Its formation energy is from hcp Gd (space group P6_3/mmc, antiferromagnetic in rev-vdW-DF2, unlike the real metal) and tetragonal In (space group I4/mmm)."]}}, {"method": "revPBE+D3", "program": "our DFT code", "values": {"formation energy": -0.503}, "magnetic_order": "antiferromagnetic", "vCPU_hours": 0.39, "longest_run": "Our DFT code, revPBE+D3 single point with band energies (8 atoms, 1,728 k-points, bands at 121 k-points, spin-polarised): 53 s on 16 vCPUs (Intel Xeon)", "notes_on_the_results": {"notes": ["Its formation energy is from hcp Gd (space group P6_3/mmc, antiferromagnetic in revPBE+D3, unlike the real metal) and fcc In (space group Fm-3m, not its usual form)."]}}, {"method": "rVV10", "program": "VASP 6.6.1", "values": {"formation energy": -0.414}, "magnetic_order": "antiferromagnetic", "notes_on_the_results": {"notes": ["Its formation energy is from hcp Gd (space group P6_3/mmc, antiferromagnetic in rVV10, unlike the real metal) and fcc In (space group Fm-3m, not its usual form)."]}}, {"method": "vdW-DF-cx", "program": "VASP 6.6.1", "values": {"formation energy": -0.492}, "magnetic_order": "antiferromagnetic", "notes_on_the_results": {"notes": ["Its formation energy is from hcp Gd (space group P6_3/mmc, antiferromagnetic in vdW-DF-cx, unlike the real metal) and tetragonal In (space group I4/mmm)."]}}, {"method": "vdW-DF2", "program": "VASP 6.6.1", "values": {"formation energy": -0.306}, "magnetic_order": "antiferromagnetic", "notes_on_the_results": {"notes": ["Its formation energy is from hcp Gd (space group P6_3/mmc, antiferromagnetic in vdW-DF2, unlike the real metal) and tetragonal In (space group I4/mmm)."]}}, {"method": "vdW-DF3-opt2", "program": "VASP 6.6.1", "values": {"formation energy": -0.47}, "magnetic_order": "antiferromagnetic", "notes_on_the_results": {"notes": ["Its formation energy is from hcp Gd (space group P6_3/mmc, antiferromagnetic in vdW-DF3-opt2, unlike the real metal) and tetragonal In (space group I4/mmm)."]}}, {"method": "BEEF-vdW, with its ensemble's spread", "program": "VASP 6.6.1", "relaxed_again_from": "r²SCAN", "magnetic_order_of_its_ground_state": "antiferromagnetic", "uncertainty_of_the_calculation": {"formation energy": 0.07}, "values": {"formation energy": -0.411}}], "meta-GGAs": [{"method": "LAK", "program": "VASP 6.6.1", "values": {"formation energy": -0.464}, "magnetic_order": "antiferromagnetic"}, {"method": "r²SCAN", "program": "our DFT code", "values": {"formation energy": -0.528, "cohesive energy": 3.33}, "magnetic_order": "antiferromagnetic", "vCPU_hours": 0.19, "longest_run": "Our DFT code, r²SCAN single point (8 atoms, 432 k-points, spin-polarised): 21 s on 4 vCPUs (AMD EPYC)"}, {"method": "r²SCAN", "program": "VASP 6.6.1", "values": {"formation energy": -0.529, "cohesive energy": 3.33}, "magnetic_order": "antiferromagnetic"}, {"method": "r²SCAN", "program": "ABINIT 10.8.3", "values": {"formation energy": -0.523}, "magnetic_order": "antiferromagnetic"}, {"method": "r²SCAN+D3", "program": "our DFT code", "values": {"formation energy": -0.548}, "magnetic_order": "antiferromagnetic", "vCPU_hours": 0.17, "longest_run": "Our DFT code, r²SCAN+D3 single point (8 atoms, 448 k-points, spin-polarised): 16 s on 4 vCPUs (AMD EPYC)", "notes_on_the_results": {"notes": ["Its formation energy is from ferromagnetic hcp Gd (space group P6_3/mmc) and fcc In (space group Fm-3m, not its usual form)."]}}, {"method": "r²SCAN+D4", "program": "our DFT code", "values": {"formation energy": -0.538}, "magnetic_order": "antiferromagnetic", "vCPU_hours": 0.15, "longest_run": "Our DFT code, r²SCAN+D4 single point (8 atoms, 448 k-points, spin-polarised): 15 s on 4 vCPUs (AMD EPYC)", "notes_on_the_results": {"notes": ["Its formation energy is from ferromagnetic hcp Gd (space group P6_3/mmc) and fcc In (space group Fm-3m, not its usual form)."]}}, {"method": "r²SCAN+rVV10", "program": "our DFT code", "values": {"formation energy": -0.546, "cohesive energy": 3.6}, "magnetic_order": "antiferromagnetic", "vCPU_hours": 0.33, "longest_run": "Our DFT code, r²SCAN+rVV10 single point with band energies (8 atoms, 448 k-points, bands at 128 k-points, spin-polarised): 44 s on 16 vCPUs (Intel Xeon)"}], "hybrid functionals": [{"method": "B3LYP", "program": "our DFT code", "values": {"formation energy": -0.433}, "magnetic_order": "antiferromagnetic, undecided", "vCPU_hours": 8.3, "longest_run": "Our DFT code, B3LYP relaxation (8 atoms, 128 k-points, spin-polarised, 5 steps): 16 min on 16 vCPUs (Intel Xeon)"}, {"method": "HSE06", "program": "our DFT code", "values": {"formation energy": -0.501}, "magnetic_order": "antiferromagnetic, undecided", "vCPU_hours": 7.2, "longest_run": "Our DFT code, HSE06 relaxation (8 atoms, 128 k-points, spin-polarised, 4 steps): 9.7 min on 16 vCPUs (Intel Xeon)"}, {"method": "HSE06+D3", "program": "our DFT code", "values": {"formation energy": -0.58}, "magnetic_order": "antiferromagnetic, undecided", "vCPU_hours": 5.1, "longest_run": "Our DFT code, HSE06+D3 relaxation (8 atoms, 128 k-points, spin-polarised, 5 steps): 7.6 min on 16 vCPUs (AMD EPYC)", "notes_on_the_results": {"notes": ["Its formation energy is from ferromagnetic hcp Gd (space group P6_3/mmc) and fcc In (space group Fm-3m, not its usual form)."]}}, {"method": "HSEsol", "program": "our DFT code", "values": {"formation energy": -0.544}, "magnetic_order": "antiferromagnetic, undecided", "vCPU_hours": 7.7, "longest_run": "Our DFT code, HSEsol relaxation (8 atoms, 128 k-points, spin-polarised, 4 steps): 14 min on 16 vCPUs (Intel Xeon)"}, {"method": "PBE0", "program": "our DFT code", "values": {"formation energy": -0.512}, "magnetic_order": "antiferromagnetic, undecided", "vCPU_hours": 6.2, "longest_run": "Our DFT code, PBE0 relaxation (8 atoms, 128 k-points, spin-polarised, 4 steps): 7.4 min on 16 vCPUs (Intel Xeon)"}, {"method": "r²SCAN0", "program": "our DFT code", "values": {"formation energy": -0.569}, "magnetic_order": "antiferromagnetic, undecided", "vCPU_hours": 7.8, "longest_run": "Our DFT code, r²SCAN0 relaxation (8 atoms, 128 k-points, spin-polarised, 4 steps): 14 min on 16 vCPUs (Intel Xeon)", "notes_on_the_results": {"notes": ["Its formation energy is from hcp Gd (space group P6_3/mmc, antiferromagnetic in the lowest state that our search found in r²SCAN0, unlike the real metal) and tetragonal In (space group I4/mmm)."]}}, {"method": "r²SCANh", "program": "our DFT code", "values": {"formation energy": -0.544}, "magnetic_order": "antiferromagnetic, undecided", "vCPU_hours": 5.4, "longest_run": "Our DFT code, r²SCANh single point (8 atoms, 128 k-points, spin-polarised): 6.0 min on 16 vCPUs (Intel Xeon)"}], "the RPA": [{"method": "RPA", "program": "VASP 6.6.1", "structure_from": "r²SCAN", "magnetic_order_of_its_ground_state": "antiferromagnetic", "qualified_as": {"formation energy": "from fcc In"}, "uncertainty_of_the_calculation": {"formation energy": 0.05}, "notes": ["In our two tests on magnetic alloys the RPA was no surer than r²SCAN.", "The RPA's orbitals, r²SCAN's and not PBEsol's, were chosen here partly because they matched measured energies and volumes slightly better, in tests that may have included this crystal."], "values": {"formation energy": -0.48}}]}, "without_a_value": [{"methods": ["SCAN in VASP"], "why": "Our set-up doesn't run it."}, {"methods": ["revTPSS in VASP"], "why": "Our set-up doesn't run it."}, {"methods": ["MS2 in VASP"], "why": "Our set-up doesn't run it."}, {"methods": ["r²SCAN-L in VASP"], "why": "Our set-up doesn't run it."}, {"methods": ["OFR2 in VASP"], "why": "Our set-up doesn't run it."}, {"methods": ["AFQMC on cohesion, on r²SCAN in our DFT code"], "why": "Our set-up doesn't run it: AFQMC isn't set up for Gd, for want of an atomic dataset with which its Hartree–Fock and RPA parts are known to be sound."}, {"methods": ["diffusion Monte Carlo on cohesion, on r²SCAN in our DFT code"], "why": "Our set-up doesn't run it: This tool has no energy for a free atom of Gd."}]}